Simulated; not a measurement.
{"what": "the O 1s XPS line, atom by atom", "series": ["the O 1s line in this stack, by the atom's bonds and depth, with typical atoms of the commonest and the most unlike bondings", "the core lines of monoclinic HfO₂(010) between electrodes, by the electrode", "the O 1s line of O in each bonding at an interface, from that of the monoclinic HfO₂(010) there, by the stack"], "stack": "monoclinic HfO₂(010) between Mo(110) electrodes", "model": "The clean cell has 243 atoms and an area of 107 Å², with sides of 10.6 and 10.2 Å. It repeats the electrode and the oxide with no vacuum, so it's a shorted capacitor with two interfaces, whose outer planes of metal are 21.0 Å apart. The electrode is 5 atomic planes of bcc Mo(110). It's strained by +2.5% and −1.0% in the plane, to fit the oxide, which has r²SCAN's lattice. The oxide has its exact formula, with no further oxygen for the electrode. From interface 1 to 2, its planes of 8 cations have 8, 16, 16, 16, 16, 16, 16 and 8 O atoms before, between and after them. The learned potential PET-MAD annealed its faces from 2200 K, with springs that kept the electrode whole and the layers from mixing. r²SCAN took the lowest of 3 such stacks, tried 14 local disturbances on it (none of the last round lowered it by over 0.06 eV), and relaxed its atoms and period. It is one model, and a real interface has many structures.", "method": "XPS binding energies by ΔSCF in VASP 6.6.1, with plane waves to 420 eV and PAW potentials, in the meta-GGA r²SCAN, the meta-GGA LAK and the GGA PBEsol, each self-consistent. A binding energy is the total energy with one core electron taken from one atom, less the ground state's, with the atoms held. The valence electrons relax about the hole. The hole is spherical and has no spin, and the other core electrons are frozen, so there are no multiplets, spin–orbit splittings, satellites or widths. The structures were relaxed beforehand in our DFT code's r²SCAN. The runs have the one k-point (¼, ¼, 0), 0.2 eV of Gaussian smearing and no spin. The electron goes to the Fermi level, so the cell stays neutral. The hole's periodic images are removed by this study's own model of a Gaussian charge between grounded plates, with the oxide's calculated optical permittivity. The metal's electrons screen the hole, partly on its own atom, whose gain is counted in the bands within about 1 eV of the Fermi level. Holes are made only in the metal and within about 5.5 Å of it, since in so small a cell a further one and its images can pull the oxide's conduction band down to the Fermi level. The PAW files are Hf_sv_GW, Mo_sv and O. Where mixing didn't settle, a run went on by direct minimisation, and any error from FEXCP is that first try's.", "known_errors": "Against measurements, this study's HSE06 values (r²SCAN's at metals) were off on average by 0.32 eV (28.4%) in 55 shifts of atoms at interfaces or defects (with the right sign in 50 of the 51 of 0.3 eV or more), 0.33 eV (12.1%) in 16 shifts between layers (with the right sign in 16 of the 16 of 0.3 eV or more) and 0.42 eV (42% of a typical shift of 1 eV) in 38 lines counted from another element's or from a metal's Fermi level. Our marks are 25% with nine right signs in ten for each of the first two groups, and 0.5 eV for the third. By those, the first misses. Without GeO₂'s values, whose miss led us to change Ge's PAW file, the first group was 0.29 eV (26.6%) off, and the first misses. 49 more measured values have no calculated one. A measured peak's assignment to a bonding is itself often inferred, and some were measured on another shell, as Ga's and Ge's 3d. Of the shifts in the first two groups, O's 12 were 0.50 eV (32.1%) off. As a test of the frozen core, HSE06's shifts between gas molecules were set against all-electron ΔSCF in PySCF: O 1s was, on average over 15 shifts, 0.02 eV (1%) off. The oxide's binding energies include this model's interface dipole, and are probably too high: against 18 measurements, such stacks' barriers for electrons in our DFT code's HSE06 were 0.8 eV off on average (25%) with oxidised interfaces and 1.3 eV (42%) with stoichiometric ones, mostly too low. In r²SCAN, in two stacks on Ru, a 4 × 4 mesh of k-points lowered the metal's line by 0.12 to 0.13 eV, which can be most of a metal atom's shift, and six of the oxide's by up to 0.06 eV (6% of a shift of 1 eV). In four stacks, twice the area moved eight of the oxide's lines by −0.07 to +0.12 eV. It raised most those whose hole draws part of an electron into the oxide, as happens where the barrier is low. ", "conventions": "A shift is positive where the binding energy is higher, and counts from a layer's mean line in the clean stack: O 1s from that of the monoclinic HfO₂(010). A mean line is that of the layer's regular inner atoms, with their mean initial state and the mean screening of up to three of them. In the oxide they are those 3 to 5.5 Å from the metal, which screens them more than it would a thick film, and so unevenly that this zero is uncertain by a few tenths of an eV. A shift's initial-state part is that of the core's Kohn–Sham level in the ground state, and its final-state part is the rest, which comes from how the hole is screened. Each binding energy is calculated as a difference from the same line in a gas, and put on an absolute scale by the measured O 1s at 539.9 eV in H₂O (as given in Huang, J. Chem. Theory Comput., 20, 7990, 2024). A shift uses no measured value. Bader charges are our DFT code's, in r²SCAN, without the hole. Atoms keep their numbers in the clean stack. A depth counts from the plane that divides two layers, which an interface's own atoms can lie on either side of.", "mean_lines": [{"line": "O 1s", "layer": "monoclinic HfO₂(010)", "inner_atoms": 32, "of_which_a_hole_counts_in_the_mean": 3, "shift_eV": "the zero", "O 1s binding energy from the Fermi level, eV": {"r²SCAN": 531.12, "LAK": 531.06, "PBEsol": 531.22}, "standard_deviation_of_their_initial_state_shifts_in_PBEsol_eV": 0.32, "part of the line that is screening by the other layers, in the continuum model, eV": -0.31}], "atoms_with_a_hole": [{"atom": "O76", "place": "1.6 Å into the monoclinic HfO₂(010) from the electrode's outer plane at interface 1", "bonds_angstrom": {"Mo71": 2.151, "Hf87": 2.172, "Hf88": 2.209, "Mo75": 2.265}, "bader_charge": -1.33, "O 1s shift, eV": {"r²SCAN": -0.29, "LAK": -0.36, "PBEsol": -0.18}, "parts_of_PBEsol's_shift_eV": {"initial_state": 0.57, "final_state": -0.75}, "O 1s binding energy from the Fermi level, eV": {"r²SCAN": 530.83, "LAK": 530.7, "PBEsol": 531.03}, "its_gain_of_electrons_with_the_hole_in_r²SCAN": -0.02}, {"atom": "O80", "place": "2.1 Å into the monoclinic HfO₂(010) from the electrode's outer plane at interface 1", "bonds_angstrom": {"Hf88": 2.015, "Mo64": 2.021, "Hf84": 2.068}, "bond_angles_degrees": [97, 106, 121], "bader_charge": -1.28, "O 1s shift, eV": {"r²SCAN": -0.91, "LAK": -0.99, "PBEsol": -0.79}, "parts_of_PBEsol's_shift_eV": {"initial_state": -0.27, "final_state": -0.52}, "O 1s binding energy from the Fermi level, eV": {"r²SCAN": 530.21, "LAK": 530.07, "PBEsol": 530.43}, "its_gain_of_electrons_with_the_hole_in_r²SCAN": -0.04}, {"atom": "O93", "place": "3.5 Å into the monoclinic HfO₂(010) from the electrode's outer plane at interface 1", "bonds_angstrom": {"Hf89": 2.064, "Hf85": 2.069, "Hf109": 2.1}, "bond_angles_degrees": [103, 106, 148], "bader_charge": -1.34, "O 1s shift, eV": {"r²SCAN": -0.13, "LAK": -0.11, "PBEsol": -0.14}, "parts_of_PBEsol's_shift_eV": {"initial_state": -0.01, "final_state": -0.13}, "O 1s binding energy from the Fermi level, eV": {"r²SCAN": 530.99, "LAK": 530.95, "PBEsol": 531.08}, "its_gain_of_electrons_with_the_hole_in_r²SCAN": 0.0}, {"atom": "O98", "place": "4.1 Å into the monoclinic HfO₂(010) from the electrode's outer plane at interface 1", "bonds_angstrom": {"Hf87": 2.084, "Hf109": 2.155, "Hf114": 2.161, "Hf88": 2.173}, "bader_charge": -1.37, "O 1s shift, eV": {"r²SCAN": 0.39, "LAK": 0.38, "PBEsol": 0.38}, "parts_of_PBEsol's_shift_eV": {"initial_state": 0.29, "final_state": 0.09}, "O 1s binding energy from the Fermi level, eV": {"r²SCAN": 531.5, "LAK": 531.43, "PBEsol": 531.6}, "its_gain_of_electrons_with_the_hole_in_r²SCAN": 0.0}, {"atom": "O212", "place": "4.4 Å into the monoclinic HfO₂(010) from the electrode's outer plane at interface 2", "bonds_angstrom": {"Hf204": 2.021, "Hf228": 2.074, "Hf209": 2.165}, "bond_angles_degrees": [107, 107, 146], "bader_charge": -1.33, "O 1s shift, eV": {"r²SCAN": -0.37, "LAK": -0.37, "PBEsol": -0.35}, "parts_of_PBEsol's_shift_eV": {"initial_state": -0.38, "final_state": 0.03}, "O 1s binding energy from the Fermi level, eV": {"r²SCAN": 530.75, "LAK": 530.69, "PBEsol": 530.87}, "its_gain_of_electrons_with_the_hole_in_r²SCAN": 0.0}, {"atom": "O217", "place": "4.1 Å into the monoclinic HfO₂(010) from the electrode's outer plane at interface 2", "bonds_angstrom": {"Hf205": 2.123, "Hf211": 2.166, "Hf231": 2.208, "Hf233": 2.403}, "bader_charge": -1.38, "O 1s shift, eV": {"r²SCAN": -0.06, "LAK": -0.06, "PBEsol": -0.05}, "parts_of_PBEsol's_shift_eV": {"initial_state": -0.07, "final_state": 0.02}, "O 1s binding energy from the Fermi level, eV": {"r²SCAN": 531.06, "LAK": 531.0, "PBEsol": 531.17}, "its_gain_of_electrons_with_the_hole_in_r²SCAN": 0.0}, {"atom": "O243", "place": "1.4 Å outside the electrode's outer plane at interface 2", "bonds_angstrom": {"Hf232": 2.086, "Mo11": 2.121, "Mo4": 2.158, "Mo7": 2.163, "Hf228": 2.719}, "bader_charge": -1.3, "O 1s shift, eV": {"r²SCAN": 0.02, "LAK": -0.11, "PBEsol": 0.2}, "parts_of_PBEsol's_shift_eV": {"initial_state": 1.0, "final_state": -0.8}, "O 1s binding energy from the Fermi level, eV": {"r²SCAN": 531.14, "LAK": 530.95, "PBEsol": 531.41}}], "agreement_of_the_functionals_on_those_shifts": {"margin": 0.1, "all methods": {"on_each_atom's_sign": {"agree": 5, "disagree": 1, "too_close_to_tell": 1}, "on_each_pair's_order": {"agree": 16, "disagree": 0, "too_close_to_tell": 5}}, "LAK against r²SCAN": {"on_each_atom's_sign": {"agree": 5, "disagree": 0, "too_close_to_tell": 2}, "on_each_pair's_order": {"agree": 17, "disagree": 0, "too_close_to_tell": 4}, "mean_difference": -0.0386, "mean_absolute_difference_as_percent_of_the_mean_size": 14.3, "mean_absolute_difference_in_changes_between_atoms_as_percent_of_their_mean_size": 13.8}, "PBEsol against r²SCAN": {"on_each_atom's_sign": {"agree": 5, "disagree": 0, "too_close_to_tell": 2}, "on_each_pair's_order": {"agree": 17, "disagree": 0, "too_close_to_tell": 4}, "mean_difference": 0.06, "mean_absolute_difference_as_percent_of_the_mean_size": 21.2, "mean_absolute_difference_in_changes_between_atoms_as_percent_of_their_mean_size": 18.9}}, "PBEsol's initial-state shifts of all the O atoms, with no hole": [{"layer": "monoclinic HfO₂(010)", "bonded_to": "three Hf", "atoms": 48, "mean_eV": -0.26, "range_eV": [-0.56, 0.14]}, {"layer": "monoclinic HfO₂(010)", "bonded_to": "four Hf", "atoms": 48, "mean_eV": 0.21, "range_eV": [-0.15, 0.61]}, {"layer": "monoclinic HfO₂(010)", "bonded_to": "two Hf and one Mo", "atoms": 5, "mean_eV": -0.08, "range_eV": [-0.27, 0.18]}, {"layer": "monoclinic HfO₂(010)", "bonded_to": "two Hf and two Mo", "atoms": 7, "mean_eV": 0.47, "range_eV": [0.32, 0.58]}, {"layer": "monoclinic HfO₂(010)", "bonded_to": "three Mo and two Hf", "atoms": 4, "mean_eV": 0.96, "range_eV": [0.73, 1.09]}], "median minutes for one hole on 32 CPUs, with each functional starting from the last one's orbitals": {"PBEsol": 19.1, "r²SCAN": 9.9, "LAK": 13.8}, "run_times": ["single points of the ground state in VASP, in PBEsol, then r²SCAN, then LAK (243 atoms): 4,722 s on 32 vCPUs (AMD EPYC).", "single points with a core hole in VASP, in PBEsol, then r²SCAN, then LAK, 7 runs (243 atoms): 1,488 to 5,651 s each on 32 vCPUs (AMD EPYC, Intel Xeon)."]}